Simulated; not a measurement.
{"formula": "Li7TaO6", "space_group": "R3", "property": "band gap", "method": {"name": "HSE06, without phonons or spin–orbit coupling, but for the values that name the coupling", "program": "dft", "known_error": "In our tests on 35 oxides of early transition metals to which it gave over 4 eV, HSE06's gap was always wider than the measured one, mostly an edge of absorption, by 1.0 eV on average."}, "notes": ["HSE06's band edges were sought on its k-mesh, at points where the ground state's bands lie at or near their edges, and where its own levels pointed to a narrower gap. So a place that symmetry doesn't fix is usually taken from those bands, and is only rough.", "The change that spin–orbit coupling makes to the gap is from HSE06 made self-consistent with it.", "Coordinates of k are in the reciprocal axes of the conventional cell."], "values": {"band_gap_eV": 6.13, "gap_type": "indirect", "valence_top_at": "Γ", "conduction_bottom_at": "zone-boundary point k = (0.5, 0, 0.5)", "least_direct_gap_eV": 6.36, "least_direct_gap_at": "near k = (0.11, 0.41, 0.47)", "band_gap_with_spin_orbit_eV": 6.09, "least_direct_gap_with_spin_orbit_eV": 6.3}, "structure": {"cell": {"a": 5.516, "c": 14.576}, "sites": [["Li", "3a", 0, 0, 0], ["Li", "9b", 0.0061, 0.3893, 0.4619], ["Li", "9b", 0.0161, 0.729, 0.5641], ["Ta", "3a", 0, 0, 0.3476], ["O", "9b", 0.0487, 0.6766, 0.095], ["O", "9b", 0.0556, 0.3538, 0.9322]], "relaxed_in": "r²SCAN", "starting_structure": "a calculated one from the Materials Project"}, "ground_state": {"method": "r²SCAN", "program": "dft", "energy_above_hull_meV_per_atom": 35, "band_gap_eV": 5.01, "band_gap_with_spin_orbit_eV": 4.96, "magnetic_order": "none"}, "run_times": {"this_property": ["HSE06 single point with band energies, 2 runs (14 atoms): 18 s (3×3×3 k-mesh, bands at 2 k-points) and 32 s (50 k-points, bands at 4 k-points) on 16 vCPUs.", "HSE06+SOC single point with band energies (14 atoms, 3×3×3 k-mesh, bands at 2 k-points): 71 s on 16 vCPUs (Intel Xeon).", "Together these used 32 vCPU-minutes."]}}